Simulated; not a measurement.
{"formula": "Ag2AuF3", "space_group": "C2/m", "property": "magnetic ground state among collinear orders", "method": {"name": "r²SCAN", "program": "dft", "known_error": "On oxides and halides that come out as metals without a U in our tests, it told rightly whether a magnet has a net moment or is an antiferromagnet in 25 of 44, and gave moments to 32 of 38 that have no magnetic order. Its competing phases and elements may have used one too. Put on one zero, their energies agreed within 0.13 meV per atom in nine of ten, but about one magnetic run in fifty ended in another state."}, "notes": ["The moments are spins alone, and a site's is that within a sphere whose radius is about 0.4 of its atom's shortest bond.", "A label such as Ag2 counts that element's sites, in the structure's order.", "The values with spin–orbit coupling rest on a further run, with no atom moved and the spins started along c. All the others leave it out.", "Without a U, r²SCAN can turn an insulating oxide or halide with moments into a metal.", "r²SCAN can give a metal moments that are too large, or that the real one lacks, and can choose the wrong order."], "caution": "Some of these results are doubtful; see the notes after them.", "structure": {"cell": {"a": 13.009, "b": 3.242, "c": 9.466, "beta": 112.79}, "sites": [["Ag", "4i", 0.0162, 0, 0.3099], ["Ag", "4i", 0.3323, 0, 0.905], ["Au", "4i", 0.3909, 0, 0.4293], ["F", "4i", 0.1688, 0, 0.9031], ["F", "4i", 0.2157, 0, 0.3034], ["F", "4i", 0.4779, 0, 0.8565]], "relaxed_in": "r²SCAN", "starting_structure": "a calculated one from the Alexandria database"}, "values": {"magnetic_order": "ferromagnetic", "kind_of_order_is_decided_in_this_method": false, "net_moment_μB_per_formula_unit": 0.67, "magnetisation_T": 0.085, "site_moments_μB": {"Ag2": 0.37, "F1": 0.12, "F2": 0.04, "F3": 0.08}, "spin_polarisation_at_fermi_level_percent": -70, "with_spin_orbit": {"sizes_of_spin_moments_μB": {"Ag": {"from": 0.02, "to": 0.37}}, "net_spin_moment_μB_per_formula_unit": 0.65}, "without_it_on_the_same_k_points": {"sizes_of_spin_moments_μB": {"Ag": {"from": 0.02, "to": 0.37}}, "net_spin_moment_μB_per_formula_unit": 0.66}, "list_of_orders": [{"order": "spins opposed in none of the Ag2–Ag2 pairs at 3.24 Å, none at 3.67 Å, none at 4.02 Å and all at 7.30 Å", "energy_meV_per_magnetic_atom": -0.5}, {"order": "parallel spins", "energy_meV_per_magnetic_atom": 0}, {"order": "spins opposed in half of the Ag2–Ag2 pairs at 3.24 Å, 1/4 at 3.67 Å, none at 4.02 Å and 3/4 at 7.30 Å", "energy_meV_per_magnetic_atom": 7.7}, {"order": "spins opposed in all of the Ag2–Ag2 pairs at 3.24 Å, half at 3.67 Å, none at 4.02 Å and half at 7.30 Å", "energy_meV_per_magnetic_atom": 18.1}]}, "ground_state": {"method": "r²SCAN", "program": "dft", "energy_above_hull_meV_per_atom": 78}, "notes_on_the_results": {"notes": ["By their coarse meshes of k-points, the list's energies can be several meV off.", "The polarisation is averaged over about 0.1 eV, and is negative since it favours the minority spin.", "The magnetic order is undecided, since the lowest states are too close to rank with confidence. One of them has opposed spins and no net moment, and the values are for another.", "This is the lowest state found from 13 collinear starts. The list's distances and energies, per magnetic atom, are from rougher runs with fewer k-points, on the structure relaxed from parallel spins. With the full k-points, and relaxed only where that promised a gain, the best other state lies 0.1 meV per magnetic atom higher. The list leaves out further states, from +25 up. The atoms that count as magnetic here are half of the Ag.", "Spin–orbit coupling takes the ground state's density of states at the Fermi level from 0.23 to 0.29 per eV per atom."]}}